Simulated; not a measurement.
{"formula": "C18H12Br5Fe2N6S6", "space_group": "R3", "property": "band gap", "method": {"name": "HSE06, without phonons or spin–orbit coupling", "program": "dft", "known_error": "In our tests on 44 magnetic insulators of 3d metals, HSE06 missed the measured gap, mostly an edge of absorption, by 0.7 eV on average, and was usually too wide."}, "notes": ["Coordinates of k are in the reciprocal axes of the conventional cell.", "The remaining notes are on the crystal's structure and ground state.", "r²SCAN+rVV10 can choose the wrong magnetic order, or give one to a crystal that really has none."], "caution": "The crystal's structure or ground state is in some doubt; see the notes after the results.", "structure": {"cell": {"a": 11.999, "c": 17.601}, "sites": [["Fe", "3a", 0, 0, 0.0009], ["Fe", "3a", 0, 0, 0.3571], ["C", "9b", 0.0038, 0.1733, 0.4819], ["C", "9b", 0.0446, 0.7085, 0.2706], ["C", "9b", 0.055, 0.8045, 0.3171], ["C", "9b", 0.066, 0.5402, 0.0527], ["C", "9b", 0.1702, 0.3745, 0.4276], ["C", "9b", 0.195, 0.1126, 0.232], ["N", "9b", 0.0449, 0.1531, 0.4171], ["N", "9b", 0.1417, 0.1233, 0.2948], ["H", "9b", 0.0145, 0.7728, 0.6104], ["H", "9b", 0.165, 0.0671, 0.5174], ["H", "9b", 0.1665, 0.0228, 0.2032], ["H", "9b", 0.1929, 0.098, 0.7474], ["S", "9b", 0.0019, 0.4146, 0.1751], ["S", "9b", 0.0779, 0.7243, 0.864], ["Br", "3a", 0, 0, 0.6458], ["Br", "3a", 0, 0, 0.8677], ["Br", "9b", 0.0399, 0.2021, 0.0426]], "relaxed_in": "r²SCAN+rVV10", "starting_structure": "a measured one from the Crystallography Open Database"}, "values": {"band_gap_eV": 2.41, "gap_type": "direct", "valence_top_at": "zone-boundary point k = (0.5, 0, 0.5)", "conduction_bottom_at": "zone-boundary point k = (0.5, 0, 0.5)", "least_direct_gap_eV": 2.41}, "ground_state": {"method": "r²SCAN+rVV10", "program": "dft", "energy_above_hull_meV_per_atom": 238, "band_gap_eV": 0.78, "magnetic_order": "ferromagnetic", "kind_of_order_is_decided_in_this_method": false}, "notes_on_the_results": {"notes": ["Both edges belong to the minority spin.", "The remaining notes are on the crystal's structure and ground state.", "The magnetic order is undecided, since the lowest states are too close to rank with confidence. The spins lie 9.1 Å or more apart and hardly couple, so they would be paramagnetic at all but the lowest temperatures."]}, "run_times": {"this_property": ["HSE06 single point with band energies (49 atoms, 3×3×3 k-mesh, bands at 3 k-points, spin-polarised): 2.8 min on 32 vCPUs (Intel Xeon)."]}}